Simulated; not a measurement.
{"formula": "C6H16Cl2GeN8", "space_group": "C2/c", "property": "spin–orbit splittings at the band edges", "method": {"name": "r²SCAN with spin–orbit coupling", "program": "dft", "known_error": "In our tests on 11 semiconductors with no atom heavier than tellurium, r²SCAN's split-off energies were typically 5% under the measured ones (in Carrier and Wei, arXiv:cond-mat/0403409), while its gaps are usually too narrow, and its spin splittings have had only one test against measurement (Sakano et al., arXiv:1205.3005)."}, "notes": ["The bands, and so the gap, were made self-consistent with spin–orbit coupling, with no atom moved.", "The crystal has an inversion, which with time reversal keeps every level twofold, so no band's spins are split.", "Coordinates of k are in the reciprocal axes of the conventional cell.", "The remaining notes are on the crystal's structure and ground state.", "r²SCAN makes azides too stable beside N₂. So an azide can seem stable though the real one would release energy by giving off N₂.", "In a crystal of molecules, the gap in r²SCAN+rVV10 was typically 35 to 45% narrower than by G₀W₀ in our tests."], "structure": {"cell": {"a": 8.318, "b": 13.149, "c": 12.175, "beta": 108.37}, "sites": [["Ge", "4e", 0, 0.148, 0.25], ["C", "8f", 0.0616, 0.0662, 0.8105], ["C", "8f", 0.1896, 0.4851, 0.7195], ["C", "8f", 0.2492, 0.0413, 0.4567], ["N", "8f", 0.0791, 0.1402, 0.1143], ["N", "8f", 0.0862, 0.2199, 0.0668], ["N", "8f", 0.0956, 0.293, 0.0189], ["N", "8f", 0.1694, 0.0267, 0.33], ["H", "8f", -0.005, 0.0658, 0.8747], ["H", "8f", 0.1064, 0.454, 0.1728], ["H", "8f", 0.1212, 0.4133, 0.7086], ["H", "8f", 0.1421, 0.1337, 0.8251], ["H", "8f", 0.1509, 0.0507, 0.4968], ["H", "8f", 0.1757, 0.4737, 0.0088], ["H", "8f", 0.171, 0.3914, 0.5283], ["H", "8f", 0.2376, 0.504, 0.8106], ["Cl", "8f", 0.2039, 0.2667, 0.3326]], "relaxed_in": "r²SCAN+rVV10", "starting_structure": "a measured one from the Crystallography Open Database"}, "values": {"r²SCAN_gap_without_the_coupling_eV": 3.42, "r²SCAN_gap_with_the_coupling_eV": 3.42, "valence_top_at": "near k = (0.46, 0.62, −0.08)", "conduction_bottom_at": "zone-boundary point k = (0, 1, 0)", "valence_spin_splitting_meV": 0, "valence_spin_splitting_coefficient_α_eV_Å": 0, "conduction_spin_splitting_meV": 0, "conduction_spin_splitting_coefficient_α_eV_Å": 0}, "ground_state": {"method": "r²SCAN+rVV10", "program": "dft", "energy_above_hull_meV_per_atom": 288, "magnetic_order": "none"}, "notes_on_the_results": {"notes": ["Without the coupling, neither edge is a threefold level that lies clear of the other bands, so no split-off energy is given."]}, "run_times": {"this_property": ["r²SCAN single point, 2 runs (66 atoms): 8 s (18 k-points) and 23 s (63 k-points) on 16 vCPUs (Intel Xeon).", "r²SCAN single point with band energies, 3 runs (66 atoms, 18 k-points): from 12 s (bands at 23 k-points) to 19 s (bands at 54 k-points) on 16 vCPUs (Intel Xeon), summing to 45 s.", "r²SCAN+SOC single point with band energies (66 atoms, 18 k-points, with a search for the band edges over many further k-points): 47 s on 16 vCPUs (Intel Xeon).", "Together these used 33 vCPU-minutes."]}}